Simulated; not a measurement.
{"formula": "Li2Mg2MnFe(PO4)4", "space_group": "P1", "property": "electric field gradients and quadrupole couplings", "method": {"name": "r²SCAN+U (U = 1.7 eV on Mn and 2.5 eV on Fe)", "program": "dft", "known_error": "In our tests on 74 crystals, none a known magnet or with a U, 83 quadrupole couplings lay typically 10% from the measured ones, but small ones can be far off, and in four salts with nearly degenerate d orbitals Fe's Mössbauer splittings were mostly 1.6 to 3 times too large."}, "notes": ["The gradients are for atoms at rest. Vzz is the tensor's principal value of largest size. A coupling is the size of eQVzz/h, for the isotope's tabulated quadrupole moment Q (Stone, IAEA, INDC(NDS)-0833, 2021). A site's number counts its element's sites in the structure's order.", "The gradients are those of the magnetic state, whose order, uneven filling of the orbitals or slight distortion can give a site a gradient or an asymmetry that the structure's symmetry forbids. Where it makes a site's atoms differ, the largest is given. An NQR line leaves out the hyperfine field of that order, which would split it.", "The remaining notes are on the crystal's structure and ground state.", "In our tests on oxides, the gap in r²SCAN with a U missed measured ones by 0.5 eV on average, and was about as often too wide as too narrow.", "r²SCAN+U can choose the wrong magnetic order, or give one to a crystal that really has none."], "caution": "Some of these results are doubtful; see the notes after them.", "values": {"sites": {"Li1": {"Vzz_1e21_V_per_m2": -0.09, "asymmetry": 0.51, "isotope": "7Li", "quadrupole_coupling_size_MHz": 0.087, "highest_NQR_line_MHz": 0.045}, "Li2": {"Vzz_1e21_V_per_m2": 0.08, "asymmetry": 0.85, "isotope": "7Li", "quadrupole_coupling_size_MHz": 0.077, "highest_NQR_line_MHz": 0.043}, "Mg1": {"Vzz_1e21_V_per_m2": 1.45, "asymmetry": 0.64, "isotope": "25Mg", "quadrupole_coupling_size_MHz": 6.99, "highest_NQR_line_MHz": 1.96}, "Mg2": {"Vzz_1e21_V_per_m2": -2.02, "asymmetry": 0.56, "isotope": "25Mg", "quadrupole_coupling_size_MHz": 9.71, "highest_NQR_line_MHz": 2.76}, "Mn": {"Vzz_1e21_V_per_m2": 5.4, "asymmetry": 0.19, "Vzz_axis": "towards a neighbouring O", "isotope": "55Mn", "quadrupole_coupling_size_MHz": 43.1, "highest_NQR_line_MHz": 12.8}, "Fe": {"Vzz_1e21_V_per_m2": 5.99, "asymmetry": 0.17}, "P1": {"Vzz_1e21_V_per_m2": -1.33, "asymmetry": 0.38}, "P2": {"Vzz_1e21_V_per_m2": 1.47, "asymmetry": 0.71}, "P3": {"Vzz_1e21_V_per_m2": -2.93, "asymmetry": 0.99}, "P4": {"Vzz_1e21_V_per_m2": 3.09, "asymmetry": 0.93}, "O1": {"Vzz_1e21_V_per_m2": 9.64, "asymmetry": 0.37, "isotope": "17O", "quadrupole_coupling_size_MHz": 5.97, "highest_NQR_line_MHz": 1.75}, "O2": {"Vzz_1e21_V_per_m2": 7.96, "asymmetry": 0.6, "isotope": "17O", "quadrupole_coupling_size_MHz": 4.93, "highest_NQR_line_MHz": 1.39}, "O3": {"Vzz_1e21_V_per_m2": 8.06, "asymmetry": 0.26, "isotope": "17O", "quadrupole_coupling_size_MHz": 4.99, "highest_NQR_line_MHz": 1.48}, "O4": {"Vzz_1e21_V_per_m2": 8.78, "asymmetry": 0.22, "isotope": "17O", "quadrupole_coupling_size_MHz": 5.43, "highest_NQR_line_MHz": 1.61}, "O5": {"Vzz_1e21_V_per_m2": 8.72, "asymmetry": 0.2, "isotope": "17O", "quadrupole_coupling_size_MHz": 5.4, "highest_NQR_line_MHz": 1.61}, "O6": {"Vzz_1e21_V_per_m2": 7.47, "asymmetry": 0.49, "isotope": "17O", "quadrupole_coupling_size_MHz": 4.63, "highest_NQR_line_MHz": 1.33}, "O7": {"Vzz_1e21_V_per_m2": 7.7, "asymmetry": 0.75, "isotope": "17O", "quadrupole_coupling_size_MHz": 4.77, "highest_NQR_line_MHz": 1.31}, "O8": {"Vzz_1e21_V_per_m2": 10.2, "asymmetry": 0.48, "isotope": "17O", "quadrupole_coupling_size_MHz": 6.32, "highest_NQR_line_MHz": 1.82}, "O9": {"Vzz_1e21_V_per_m2": 8.55, "asymmetry": 0.23, "isotope": "17O", "quadrupole_coupling_size_MHz": 5.29, "highest_NQR_line_MHz": 1.57}, "O10": {"Vzz_1e21_V_per_m2": 9.18, "asymmetry": 0.73, "isotope": "17O", "quadrupole_coupling_size_MHz": 5.68, "highest_NQR_line_MHz": 1.57}, "O11": {"Vzz_1e21_V_per_m2": 8.6, "asymmetry": 0.58, "isotope": "17O", "quadrupole_coupling_size_MHz": 5.33, "highest_NQR_line_MHz": 1.51}, "O12": {"Vzz_1e21_V_per_m2": 9.15, "asymmetry": 0.41, "isotope": "17O", "quadrupole_coupling_size_MHz": 5.67, "highest_NQR_line_MHz": 1.65}, "O13": {"Vzz_1e21_V_per_m2": 10.0, "asymmetry": 0.7, "isotope": "17O", "quadrupole_coupling_size_MHz": 6.21, "highest_NQR_line_MHz": 1.73}, "O14": {"Vzz_1e21_V_per_m2": 8.72, "asymmetry": 0.5, "isotope": "17O", "quadrupole_coupling_size_MHz": 5.4, "highest_NQR_line_MHz": 1.55}, "O15": {"Vzz_1e21_V_per_m2": 8.98, "asymmetry": 0.6, "isotope": "17O", "quadrupole_coupling_size_MHz": 5.56, "highest_NQR_line_MHz": 1.57}, "O16": {"Vzz_1e21_V_per_m2": 8.5, "asymmetry": 0.26, "isotope": "17O", "quadrupole_coupling_size_MHz": 5.26, "highest_NQR_line_MHz": 1.56}}}, "structure": {"cell": {"a": 4.764, "b": 5.889, "c": 9.967, "alpha": 90.14, "beta": 90.74, "gamma": 90.38}, "sites": [["Li", "1a", 0, 0, 0], ["Li", "1a", 0.4874, 0.4186, 0.4986], ["Mg", "1a", 0.0259, 0.2065, 0.2844], ["Mg", "1a", 0.4727, 0.2104, 0.782], ["Mn", "1a", 0.5526, 0.7095, 0.2234], ["Fe", "1a", 0.969, 0.7086, 0.7288], ["P", "1a", 0.0887, 0.7083, 0.4057], ["P", "1a", 0.4141, 0.7109, 0.9108], ["P", "1a", 0.572, 0.2112, 0.1009], ["P", "1a", 0.9183, 0.2088, 0.6017], ["O", "1a", 0.1581, 0.7116, 0.5564], ["O", "1a", 0.2226, 0.9071, 0.3306], ["O", "1a", 0.2323, 0.496, 0.3456], ["O", "1a", 0.2344, 0.2218, 0.6144], ["O", "1a", 0.2573, 0.198, 0.1129], ["O", "1a", 0.2581, 0.9175, 0.8459], ["O", "1a", 0.2726, 0.5133, 0.8329], ["O", "1a", 0.3368, 0.7085, 0.0605], ["O", "1a", 0.6747, 0.2111, 0.9574], ["O", "1a", 0.707, 0.4112, 0.1822], ["O", "1a", 0.727, 0.0058, 0.1712], ["O", "1a", 0.7306, 0.7227, 0.8936], ["O", "1a", 0.7657, 0.7002, 0.3864], ["O", "1a", 0.7712, 0.4179, 0.673], ["O", "1a", 0.7901, 0.0075, 0.6829], ["O", "1a", 0.8115, 0.2097, 0.4579]], "relaxed_in": "r²SCAN+U (U = 1.7 eV on Mn and 2.5 eV on Fe)", "starting_structure": "a calculated one from the Materials Project"}, "ground_state": {"method": "r²SCAN+U", "program": "dft", "energy_above_hull_meV_per_atom": 10, "magnetic_order": "antiferromagnetic"}, "notes_on_the_results": {"notes": ["By Löwdin's projections, Mn's d orbitals hold 4.95 electrons, and dxy + dx²−y² − (dxz + dyz)/2 − dz² is +0.42, with z along the axis of Vzz. These counts move charge from anions to cations, so they compare only between sites with like neighbours, and to about 0.03 electron. A positive imbalance makes Vzz more positive, but uneven p orbitals, which aren't counted, often outweigh it.", "Where the asymmetry is near 1, Vzz's sign and axis say little.", "The remaining notes are on the crystal's structure and ground state.", "In rougher runs, whose k-points may differ, another magnetic order lies only 2.7 meV per Mn or Fe atom above the one that is given, and has a gap in r²SCAN+U that is about 0.5 eV narrower.", "The electrons with a U may settle in several states, and this is the lowest that a search found in this cell."]}, "run_times": {"this_property": ["r²SCAN+U single point with electric field gradients (52 atoms, 64 k-points, spin-polarised): 2.0 min on 16 vCPUs (Intel Xeon).", "r²SCAN+U single point (52 atoms, 64 k-points, spin-polarised): 3.5 min on 16 vCPUs (Intel Xeon).", "Together these used 88 vCPU-minutes."]}}